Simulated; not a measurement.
{"formula": "NiGaS2", "space_group": "P-4m2", "property": "relaxed structure and formation energy", "method": {"name": "r²SCAN", "program": "dft", "known_error": "On magnetic metals in our tests, it missed measured formation enthalpies by 0.08 eV per atom and volumes by 2% on average. Its competing phases and elements may have used any of our builds. Put on one zero, their energies agreed within 0.13 meV per atom in nine of ten, but about one magnetic run in fifty ended in another state."}, "notes": ["A learned potential took the relaxation's first steps, and DFT finished it. No distortion of lower symmetry was looked for, except any that an order of spins or orbitals brings, so the crystal may be unstable against one.", "The hull is built from a list of measured and predicted phases of these elements, in the same method. Most of those were relaxed by a learned potential and then loosely by DFT, which in a few left the potential's cell as it was.", "In our tests the cohesive energies of 22 transition metals missed by 0.4 eV per atom on average, and a compound carries its elements' errors in proportion.", "The states at the Fermi level are averaged over about 0.1 eV.", "Our list of phases has no other structure of this formula, so none was compared.", "Without a U, r²SCAN can turn an insulating sulfide or selenide with moments into a metal, as r²SCAN did GaV₄S₈ in our tests, though most such metals had no gap in HSE06 either.", "r²SCAN can give a metal moments that are too large, or that the real one lacks, and can choose the wrong order."], "caution": "Some of these results are doubtful; see the notes after them.", "structure": {"cell": {"a": 3.644, "c": 5.398}, "sites": [["Ni", "1a", 0, 0, 0], ["Ga", "1c", 0.5, 0.5, 0.5], ["S", "2g", 0, 0.5, 0.239]], "relaxed_in": "r²SCAN", "before_relaxation": {"source": "a calculated one from the Alexandria database", "space_group": "P-4m2", "cell": {"a": 3.674, "c": 5.406}, "sites": [["Ni", "1a", 0, 0, 0], ["Ga", "1c", 0.5, 0.5, 0.5], ["S", "2g", 0, 0.5, 0.2324]]}}, "values": {"formation_energy_eV_per_atom": -0.62, "energy_above_hull_meV_per_atom": 47, "cohesive_energy_eV_per_atom": 3.97, "band_gap_eV": 0.0, "states_at_fermi_level_per_eV_per_atom": 0.23, "unenhanced_sommerfeld_coefficient_mJ_per_K2_per_mol_of_atoms": 0.54, "density_g_per_cm3": 4.46, "volume_Å3_per_atom": 17.92, "magnetic_order": "ferromagnetic", "kind_of_order_is_decided_in_this_method": false, "net_moment_μB_per_formula_unit": 1.0, "dimensions_of_bonding": 3, "is_polar": false, "nearest_neighbours_Å": {"Ni–S": 2.23, "Ga–S": 2.3}, "neighbours": {"Ni": "4 S at 2.23 Å [NiS₄ tetrahedron]", "Ga": "4 S at 2.30 Å [GaS₄ tetrahedron, angles 105 to 112°]", "S": "2 Ni at 2.23 Å and 2 Ga at 2.30 Å"}, "shortest_distances_of_other_pairs_Å": {"Ni–Ni": 3.64, "Ga–Ga": 3.64, "Ni–Ga": 3.73}, "lowest_mixture_of_other_formulas": [{"formula": "NiGa2S4", "space_group": "P-3m1", "share_of_atoms": 0.77, "formation_energy_eV_per_atom": -0.744, "structure_is_from": "the Materials Project"}, {"formula": "Ni3S2", "space_group": "R32", "share_of_atoms": 0.15, "formation_energy_eV_per_atom": -0.432, "structure_is_from": "the Materials Project"}, {"formula": "Ni5Ga3", "space_group": "Cmmm", "share_of_atoms": 0.08, "formation_energy_eV_per_atom": -0.359, "structure_is_from": "the Materials Project"}], "energy_above_that_mixture_meV_per_atom": 47}, "notes_on_the_results": {"notes": ["Through its 4 S, Ni shares corners with 4 Ni (Ni–S–Ni 109°) and 8 Ga. Through its 4 S, Ga shares corners with 8 Ni and 4 Ga (Ga–S–Ga 105°).", "The formation energy is relative to ferromagnetic fcc Ni, α-Ga and orthorhombic S₈.", "The magnetic order is undecided, since an order that lay near or below parallel spins in rougher runs has no final run on this structure.", "A distortion to a lower symmetry shifts atoms by up to 0.09 Å, which is averaged out in the structure that is given. Before that averaging, Ni has 4 S (1 at 2.21, 2 at 2.23 and 1 at 2.27 Å).", "Its electrons could fill whole bands, but these overlap the next by at least 1.23 eV."]}, "run_times": {"relaxation_and_ground_state": ["The learned potential PET-OMat, first guess at the structure, which DFT may not use (4 atoms): 12 s on 4 vCPUs (AMD EPYC).", "r²SCAN single point, 13 runs: from 6 s (4 atoms, 150 k-points, spin-polarised) to 26 s (16 atoms, 162 k-points, spin-polarised, light settings) on 4 vCPUs (AMD EPYC), summing to 2.9 min.", "r²SCAN single point, 7 runs (spin-polarised): from 12 s (16 atoms, 180 k-points, light settings) to 79 s (16 atoms, 1,024 k-points) on 16 vCPUs, summing to 4.0 min.", "r²SCAN relaxation (4 atoms, 490 k-points, spin-polarised, 6 steps): 16 s on 4 vCPUs (AMD EPYC).", "r²SCAN relaxation, 4 runs (spin-polarised): from 16 s (4 atoms, 2,916 k-points, 4 steps) to 2.1 min (16 atoms, 1,024 k-points, 5 steps) on 16 vCPUs (AMD EPYC), summing to 3.1 min.", "r²SCAN single point with band energies, 2 runs (8 atoms, 600 k-points, spin-polarised): 14 s (bands at 4 k-points) and 22 s (bands at 275 k-points) on 16 vCPUs (AMD EPYC).", "Together these used 2.3 vCPU-hours."]}}